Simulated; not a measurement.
{"formula": "NiVTe", "space_group": "P-3m1", "property": "Bader charges", "method": {"name": "r²SCAN+rVV10, with Bader's analysis of the density", "program": "our DFT code", "known_error": "In our tests on over 100 crystals, our DFT code's and VASP's mean charges of an element differed by 0.01 e in the median, and by about 0.3 e at most, in perchlorates, where our DFT code's match a calculation with all the electrons."}, "notes": ["A Bader charge is not an oxidation state: in a salt it's usually smaller, and in an alloy it also counts how the atoms share the space.", "Our own script averages the atoms' charges, and gives any maximum of the density on a bond between two like atoms of a non-metal or metalloid to those atoms.", "Electrons between the atoms, as in an electride, count as an atom's unless the density has a maximum there.", "The values leave out spin–orbit coupling.", "The remaining notes are on the crystal's structure and ground state.", "r²SCAN+rVV10 can give a metal moments that are too large, or that the real one lacks, and can choose the wrong order."], "values": {"mean_charges_e": {"Ni": -0.41, "V": 0.84, "Te": -0.43}, "mean_basin_volumes_Å3": {"Ni": 13.4, "V": 10.7, "Te": 31.6}}, "structure": {"cell": {"a": 4.072, "c": 7.752}, "sites": [["Ni", "2c", 0, 0, 0.1574], ["V", "2d", "1/3", "2/3", 0.0634], ["Te", "2d", "1/3", "2/3", 0.7054]], "relaxed_in": "r²SCAN+rVV10", "starting_structure": "a calculated one from the Alexandria database"}, "ground_state": {"method": "r²SCAN+rVV10", "program": "our DFT code", "energy_above_hull_meV_per_atom": 157, "magnetic_order": "ferrimagnetic", "kind_of_order_is_decided_in_this_method": false}, "run_times": {"this_property": ["Our DFT code, r²SCAN+rVV10 single point with Bader charges (6 atoms, 1,152 k-points, spin-polarised): 50 s on 16 vCPUs (Intel Xeon)."]}}